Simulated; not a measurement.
{"formula": "LaNiBi", "space_group": "F-43m", "property": "Raman spectrum", "method": {"name": "harmonic modes at Γ, from force constants, Born charges and Raman tensors by perturbation theory in r²SCAN, with Placzek's formula for a powder's areas at 532 nm and 300 K, off resonance", "program": "The DFT code, with our own scripts for the modes, their symmetries and their areas", "known_error": "In our tests on 40 insulators, half of 110 measured Raman lines were met within 1.4%, and nine in ten within 7%; the line of largest area was the one that is measured strongest in 8 of 10 crystals (whose spectra we took from memory), and no efficiency was set against a measured one."}, "notes": ["Strongest means of largest area. Widths aren't calculated, and a narrow line may stand taller.", "Only a few kinds of bond are examined in naming a mode's motion, so it may also stretch others.", "The vibrations are calculated without spin–orbit coupling, which can shift them with such heavy atoms.", "Stability away from Γ wasn't calculated.", "The remaining notes are on the crystal's structure and ground state.", "Without spin–orbit coupling, the gap in r²SCAN of a compound of Pb, Bi or Po can be far wider than the real one, as it is in PbTe and Bi₂Te₃.", "With spin–orbit coupling a gap in r²SCAN is usually too narrow, so it needn't be nearer the real one than the gap without."], "caution": "Some of these results are doubtful; see the notes after them.", "structure": {"cell": {"a": 6.705}, "sites": [["La", "4a", 0, 0, 0], ["Ni", "4c", 0.25, 0.25, 0.25], ["Bi", "4b", 0.5, 0.5, 0.5]], "relaxed_in": "r²SCAN", "starting_structure": "a calculated one from the Open Quantum Materials Database"}, "values": {"lines_allowed_by_symmetry": 2, "strongest_line_cm-1": 108, "strongest_line_percent_of_area": 99, "strongest_line_efficiency_1e-9_per_cm_per_sr": 46000, "total_efficiency_1e-9_per_cm_per_sr": 47000, "lines": [{"frequency_cm-1": 108, "symmetry": "T2", "area_percent_of_strongest": 100, "kinetic_energy_and_motion": "Ni 79%, Bi 21%; stretches Ni–Bi"}, {"frequency_cm-1": 139, "symmetry": "T2", "area_percent_of_strongest": 1, "kinetic_energy_and_motion": "La 66%, Bi 28%"}], "optical_modes_by_where_symmetry_allows_them": {"Raman and infrared": "2T2"}, "mean_electronic_permittivity": 20.72}, "ground_state": {"method": "r²SCAN", "program": "dft", "energy_above_hull_meV_per_atom": 115, "magnetic_order": "none"}, "notes_on_the_results": {"notes": ["With a least direct gap of only 0.89 eV in r²SCAN, the Raman strengths are rough, and in our test a gap of 1.2 eV gave ZnO the wrong strongest line. They grow fast as a gap narrows, so any error in the gap shows in them, and a laser of 2.33 eV that is near the real gap, or above it, gives other strengths, by resonance.", "Polar modes are given at their transverse frequencies, with only the Raman area that is scattered within about 15 cm⁻¹ of those. Their longitudinal and oblique waves scatter at other frequencies, up to 145 cm⁻¹, and are left out of the lines, the total and the shares.", "The remaining notes are on the crystal's structure and ground state.", "Learned potentials relaxed some other structures of this formula and put them higher, and DFT didn't calculate them, so one may still be lower."]}, "run_times": {"this_property": ["r²SCAN DFPT Γ-point phonons, permittivity and Born charges with their ground state (3 atoms, 7×7×7 k-mesh, further k-points of its own for the field's response): 52 s on 4 vCPUs (Intel Xeon).", "r²SCAN DFPT Raman tensors and χ⁽²⁾ with their ground state (3 atoms, 5×5×5 k-mesh, 11×11×11 k-mesh for the density and further k-points of its own for the field's response): 2.6 min on 16 vCPUs (Intel Xeon).", "Together these used 46 vCPU-minutes."]}}